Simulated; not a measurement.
{"formula": "CoC4N2H4Cl2", "space_group": "Cmmm", "property": "band gap", "method": {"name": "HSE06, without phonons or spin–orbit coupling", "program": "dft", "known_error": "In our tests on 44 magnetic insulators of 3d metals, HSE06 missed the measured gap, mostly an edge of absorption, by 0.7 eV on average, and was usually too wide."}, "notes": ["Whether the gap is direct is judged in the zone of the magnetic cell, which is twice as large as the crystal's primitive cell and folds its bands.", "Excitations within a partly filled d shell can absorb light far below this gap.", "The remaining notes are on the crystal's structure and ground state.", "r²SCAN+rVV10 can choose the wrong magnetic order, or give one to a crystal that really has none."], "caution": "The crystal's structure or ground state is in some doubt; see the notes after the results.", "structure": {"cell": {"a": 6.994, "b": 12.016, "c": 3.491}, "sites": [["Co", "2a", 0, 0, 0], ["C", "8p", 0.0989, 0.4051, 0], ["N", "4g", 0.3011, 0, 0], ["H", "8p", 0.178, 0.328, 0], ["Cl", "4j", 0, 0.1422, 0.5]], "relaxed_in": "r²SCAN+rVV10", "starting_structure": "a measured one from the Crystallography Open Database"}, "values": {"band_gap_eV": 2.92, "gap_type": "indirect", "least_direct_gap_eV": 3.1}, "ground_state": {"method": "r²SCAN+rVV10", "program": "dft", "energy_above_hull_meV_per_atom": 182, "band_gap_eV": 1.53, "magnetic_order": "antiferromagnetic"}, "notes_on_the_results": {"notes": ["The remaining notes are on the crystal's structure and ground state.", "In its magnetic order, a distortion strains the crystal by up to 0.4% and shifts atoms by up to 0.02 Å, which is averaged out in the structure that is given."]}, "run_times": {"this_property": ["HSE06 single point with band energies (26 atoms, 30 k-points, bands at 7 k-points, spin-polarised): 47 s on 16 vCPUs (AMD EPYC)."]}}